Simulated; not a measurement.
{"formula": "AgAuSn2", "space_group": "P2_1/m", "property": "orbital make-up of the electronic states", "method": {"name": "r²SCAN, with Löwdin's projections of the states", "program": "our DFT code", "known_error": "In our tests on 61 crystals, our DFT code and VASP agreed within 0.05 eV on a centre and 1 point on a share nine times in ten, but another choice of orbitals often changes a share by 10 to 60% of itself, and typically moves a centre by 0.1 eV, or by 0.3 for an early metal's d and 0.7 for a metal's p."}, "notes": ["Our DFT code projects the states on free atoms' orbitals, made orthogonal by Löwdin's method, and our own script averages over energy, so counts and shares are approximate.", "A shell's centre is the mean energy of the middle 80% of its filled states, over all its element's atoms, and its marks are the means around their 10% and 90% points. Its count includes its share of the bonds, so a formally empty shell has one too.", "Energies are from the Fermi level, and states are counted down to −12 eV, or −17 for Sn 5s and Sn 5p. A shell may have gaps between its marks, so its centre is a mean and needn't be a level. Weight in a distant band can pull a mark far out, and the centre too.", "Densities of states are of both spins, and are converged to about 5%, except beside narrow peaks and in dips. Those at the Fermi level are averaged over about 0.1 eV, so beside a steep edge they take in its tail.", "The rest of the states lies in shells that aren't named, such as most elements' outer s, or in no orbital, as between the atoms. Most metals' empty p shells aren't projected on, so their neighbours' counts and shares take in part of that weight.", "These states are calculated without spin–orbit coupling, which would split Au 5d and Sn 5p.", "The remaining notes are on the crystal's structure and ground state.", "r²SCAN puts grey tin, the reference for Sn, about 0.1 eV per atom too far below white tin, the metal (against the real difference in Mehl et al., arXiv:2010.07168). So a metal's formation energy can be about 0.1 eV too high for each Sn atom, as our fit to measured intermetallics also finds, with a wide scatter. That changes its energy above the hull only where elemental Sn is a competing phase."], "structure": {"cell": {"a": 5.528, "b": 4.325, "c": 8.098, "beta": 113.01}, "sites": [["Ag", "2e", 0.2187, 0.25, 0.3033], ["Au", "2e", 0.1525, 0.25, 0.8057], ["Sn", "2e", 0.709, 0.25, 0.9358], ["Sn", "2e", 0.7652, 0.25, 0.4181]], "relaxed_in": "r²SCAN", "starting_structure": "a calculated one from the Alexandria database"}, "values": {"filled_shells": {"Ag 4d": {"electrons_per_atom": 9.8, "centre_eV": -5.17, "lower_mark_eV": -6.2, "upper_mark_eV": -4.0}, "Au 5d": {"electrons_per_atom": 9.6, "centre_eV": -5.19, "lower_mark_eV": -6.4, "upper_mark_eV": -3.7}, "Sn 5s": {"electrons_per_atom": 1.7, "centre_eV": -7.0, "lower_mark_eV": -9.8, "upper_mark_eV": -1.9}, "Sn 5p": {"electrons_per_atom": 2.6, "centre_eV": -3.44, "lower_mark_eV": -7.4, "upper_mark_eV": -0.6}}, "states_at_the_fermi_level_per_eV_per_atom": 0.38, "mean_states_per_eV_per_atom_in_ranges_from_the_fermi_level": {"−1.5 to 0 eV": 0.35, "−0.3 to 0 eV": 0.36, "0 to 0.3 eV": 0.38, "0 to 1.5 eV": 0.39}, "shares_at_the_fermi_level_percent": {"Sn 5p": 62, "Sn 5s": 13, "Au 5d": 7, "Ag 4d": 3, "the rest": 14}, "states_at_the_fermi_level_per_eV_per_atom_of_its_element": {"Ag 4d": 0.053, "Au 5d": 0.11, "Sn 5s": 0.1, "Sn 5p": 0.48}}, "ground_state": {"method": "r²SCAN", "program": "our DFT code", "energy_above_hull_meV_per_atom": 90, "magnetic_order": "none"}, "notes_on_the_results": {"notes": ["Within 1.5 eV of the Fermi level the density of states, per eV and atom and averaged over about 0.1 eV, is highest (0.41) at −1.30 eV. Within 1.5 eV of the Fermi level it is lowest (0.29) at −0.45 eV."]}, "run_times": {"this_property": ["Our DFT code, r²SCAN single point with density of states (8 atoms, 280 k-points, 1,755-point k-mesh for the density of states): 33 s on 16 vCPUs (AMD EPYC)."]}}